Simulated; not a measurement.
{"formula": "Ba2Cu3O5", "space_group": "Cmmm", "property": "dielectric response", "method": {"name": "r²SCAN finite displacements for the vibrations and the Born charges, by forces and Berry phases, and HSE06 perturbation theory for the electronic permittivity, at 0 K, in its magnetic order and averaged over that order's domains", "program": "dft", "known_error": "In our tests of this method on magnetic insulators in which HSE06 gave a value, most of them with a U, the electronic permittivity was typically 5% from the measured one (12 crystals, whose mean errors reached 10%), and the static one typically 7% (15, many measured at room temperature, whose mean errors reached 21%)."}, "notes": ["Perturbation theory here doesn't take r²SCAN with spin, so the electronic permittivity is HSE06's, on the same structure.", "The indices and the reflectance, at normal incidence, hold well below the gap and above the vibrations, and the polarisability is by Clausius and Mossotti's relation. A single permittivity is a mean over directions, and the single index and the reflectance follow from the mean electronic permittivity. The principal indices are listed lowest first, and the birefringence is their spread.", "Tensors have x along a and y in the plane of a and b, and a Born tensor is that of the atom at its site's listed position, with a row for each direction of the field. An element's sites are numbered in the structure's order.", "The listed frequencies are harmonic, at Γ and transverse, with each degenerate set given once. Stability away from Γ wasn't calculated.", "The remaining notes are on the crystal's structure and ground state.", "r²SCAN can choose the wrong magnetic order, or give one to a crystal that really has none."], "caution": "Some of these results are doubtful; see the notes after them.", "values": {"static_permittivity": 12.1, "electronic_permittivity": 4.77, "ionic_permittivity": 7.33, "refractive_index": 2.18, "principal_refractive_indices": [1.885, 2.225, 2.407], "birefringence": 0.522, "reflectance_below_the_gap": 0.138, "electronic_polarisability_Å3_per_formula_unit": 19.9, "static_permittivity_tensor": [[14.2, 0, 0], [0, 10.4, 0], [0, 0, 11.6]], "electronic_permittivity_tensor": [[5.8, 0, 0], [0, 4.95, 0], [0, 0, 3.55]], "born_charges_e": [{"site": "Ba", "mean": 2.76, "tensor": [[2.41, 0, 0], [0, 2.39, 0], [0, 0, 3.49]]}, {"site": "Cu1", "mean": 1.86, "tensor": [[3.0, 0, 0], [0, 2.6, 0], [0, 0, -0.03]]}, {"site": "Cu2", "mean": 1.84, "tensor": [[2.73, 0, 0], [0, 2.59, 0], [0, 0, 0.21]]}, {"site": "O1", "mean": -2.35, "tensor": [[-3.57, 0, 0], [0, -1.7, 0], [0, 0, -1.76]]}, {"site": "O2", "mean": -2.22, "tensor": [[-3.03, 0, 0], [0, -2.56, 0], [0, 0, -1.06]]}, {"site": "O3", "mean": -2.14, "tensor": [[-1.82, 0, 0], [0, -2.88, 0], [0, 0, -1.74]]}], "infrared_active_frequencies_cm-1": [115, 122, 133, 139, 158, 164, 228, 257, 277, 285, 349, 418, 440, 536, 571], "permittivity_that_each_adds": [0.29, 0.37, 1.16, 0.77, 0.21, 0.32, 0.0, 0.62, 0.31, 1.1, 0.38, 0.36, 0.76, 0.43, 0.25], "other_optical_frequencies_cm-1": [54, 84, 128, 135, 187, 210, 211, 265, 282, 510, 513, 572], "highest_polar_longitudinal_frequency_cm-1": 667}, "structure": {"cell": {"a": 3.975, "b": 19.5, "c": 3.856}, "sites": [["Ba", "4i", 0, 0.1032, 0], ["Cu", "2c", 0.5, 0, 0.5], ["Cu", "4j", 0, 0.3017, 0.5], ["O", "2d", 0, 0, 0.5], ["O", "4j", 0, 0.2054, 0.5], ["O", "4j", 0, 0.3999, 0.5]], "relaxed_in": "r²SCAN", "starting_structure": "a calculated one from the Alexandria database"}, "ground_state": {"method": "r²SCAN", "program": "dft", "energy_above_hull_meV_per_atom": 29, "magnetic_order": "antiferromagnetic"}, "notes_on_the_results": {"notes": ["Of the 7.33 that the ions add to the mean permittivity, 1.16 comes from the vibration at 133 cm⁻¹ (kinetic energy 58% Cu, 26% Ba and 16% O), 1.10 from that at 285 cm⁻¹ (86% O and 13% Cu) and 0.77 from that at 139 cm⁻¹ (49% Ba, 38% Cu and 13% O). The lowest vibration that adds 0.1 or more is at 115 cm⁻¹ (61% Cu, 20% O and 19% Ba), and adds 0.29. The polar vibrations' mean frequency, weighted by what each adds and taken over inverse squares, is 187 cm⁻¹.", "The lowest optical vibration's kinetic energy is 68% Ba, 16% Cu and 16% O, and the highest one's 85% O and 15% Cu.", "Where the gap without exact exchange is narrow or closed, as it is here, HSE06's electronic permittivity can be far off.", "Whether it has a gap depends on its magnetic state, since it is a metal in at least one other that was tried.", "The structure's symmetry forbids piezoelectricity.", "For comparison, the crystal was relaxed again and calculated wholly in PBEsol, with a U of 7 eV on Cu. Its volume there is 1.4% smaller. That gives a mean electronic permittivity of 8.80 and a static one of 16.8, with the lowest vibration at 50 cm⁻¹. That relaxation, and any run in PBEsol with phonons or Berry phases, count in this record's times, but not in its values.", "The remaining notes are on the crystal's structure and ground state.", "Learned potentials relaxed some other structures of this formula and put them higher, and DFT didn't calculate them, so one may still be lower.", "Without a U, the gap in r²SCAN of a compound with moments on an open d shell can be several times too narrow."]}, "run_times": {"this_property": ["r²SCAN finite-difference Γ-point phonons with their ground state (20 atoms, 96 k-points, spin-polarised): 38 min on 16 vCPUs (AMD EPYC).", "r²SCAN single point with Berry-phase polarisation, 21 runs (20 atoms, 196 k-points, spin-polarised): 2.4 to 7.2 min each on 16 vCPUs (AMD EPYC), summing to 1.8 h.", "HSE06 single point (20 atoms, 30 k-points, spin-polarised): 43 s on 16 vCPUs (AMD EPYC).", "HSE06 DFPT permittivity and Born charges with their ground state (20 atoms, 30 k-points, spin-polarised): 37 min on 32 vCPUs (AMD EPYC).", "PBEsol+U single point, 4 runs (20 atoms, spin-polarised): from 11 s (24 k-points, light settings) to 20 s (30 k-points) on 4 vCPUs (AMD EPYC), summing to 58 s.", "PBEsol+U single point, 2 runs (20 atoms, spin-polarised): 12 s (192 k-points) and 14 s (147 k-points) on 16 vCPUs (AMD EPYC).", "PBEsol+U search for the lowest filling of the orbitals, 2 runs (20 atoms, 12 k-points, spin-polarised, light settings): 9 to 18 s each on 4 vCPUs (AMD EPYC).", "PBEsol+U relaxation (20 atoms, 72 k-points, spin-polarised, 5 steps): 17 s on 16 vCPUs (AMD EPYC).", "PBEsol+U single point with band energies, 3 runs (20 atoms, 147 k-points, spin-polarised): from 14 s (bands at 15 k-points) to 36 s (bands at 119 k-points) on 16 vCPUs (AMD EPYC), summing to 67 s.", "PBEsol+U DFPT Γ-point phonons, permittivity and Born charges with their ground state (20 atoms, 96 k-points, 576-point k-mesh for the field's response in a reduced basis, spin-polarised): 40 min on 32 vCPUs (Intel Xeon).", "Together these used 81 vCPU-hours."]}}